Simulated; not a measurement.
{"formula": "Sr3Au4Si4", "space_group": "Immm", "property": "surface energy and work function", "of": {"face": "(1 0 0)", "termination": "Sr3Au4Si4, with Sr3Au4Si4 at 2.19 Å beneath it as cut"}, "method": {"name": "r²SCAN on a slab", "program": "dft", "known_error": "In our r²SCAN tests, work functions were 0.2 eV too low on average and up to 0.7 (37 faces of 16 crystals), and five elements' mean surface energies within 21% of measurement; compounds' are untested."}, "notes": ["The surface stress is rough: in our test on one face of a metal, it went from 0.8 to 1.9 N/m with the mesh and the thickness.", "The cut breaks 14.3 Sr–Si (3.36 to 3.37 Å), 10.7 Sr–Au (3.34 to 3.39 Å), 7.2 Au–Si (2.50 to 2.56 Å) and 3.6 Au–Au (3.15 Å) bonds per nm², for the two new faces together.", "The slab is bare and stoichiometric. A learned potential (PET-OMat) chose its cut and starting positions, from which r²SCAN relaxed it. A reconstruction may have been missed, and no other thickness was tried.", "The values leave out spin–orbit coupling."], "values": {"surface_energy_J_per_m2": 0.92, "work_function_eV": 3.56, "tensile_surface_stress_averaged_over_directions_N_per_m": 0.8, "outer_atoms_move_out_from_slab_middle_A": {"Sr": {"least": -0.25, "greatest": 0.1}, "Si": {"least": -0.06, "greatest": 0.22}, "Au": {"least": -0.3, "greatest": 0.04}}}, "structure": {"cell": {"a": 4.383, "b": 4.517, "c": 24.735}, "sites": [["Sr", "2a", 0, 0, 0], ["Sr", "4j", 0.5, 0, 0.1477], ["Au", "4i", 0, 0, 0.2493], ["Au", "4j", 0.5, 0, 0.4035], ["Si", "4i", 0, 0, 0.4521], ["Si", "4j", 0.5, 0, 0.3032]], "relaxed_in": "r²SCAN", "starting_structure": "a calculated one from the Alexandria database", "slab": {"atoms": 55, "thickness_A": 11.0, "surface_cell": {"a": 4.52, "b": 24.74, "gamma": 90.0}}}, "ground_state": {"method": "r²SCAN", "program": "dft", "energy_above_hull_meV_per_atom": 21, "magnetic_order": "none"}, "run_times": {"this_property": ["The learned potential PET-OMat, first guess at the structure, which DFT may not use (11 atoms): 7 s on 4 vCPUs (Intel Xeon).", "The learned potential PET-OMat, screening and relaxations of candidate slabs, 3 runs (at most 112 atoms): from 33 s (1 face) to 4.0 min (15 faces) on 16 vCPUs (Intel Xeon), summing to 5.3 min.", "r²SCAN relaxation in a fixed cell, 3 runs (cell with vacuum): from 43 s (55 atoms, 16 k-points, 6 steps) to 97 s (44 atoms, 18 k-points, 5 steps) on 16 vCPUs, summing to 3.8 min.", "r²SCAN single point, 6 runs: from 48 s (11 atoms, 1,080 k-points) to 2.3 min (44 atoms, 36 k-points, cell with vacuum) on 16 vCPUs, summing to 7.5 min.", "Together these used 4.4 vCPU-hours.", "These runs were for 3 cuts of its faces together."]}}